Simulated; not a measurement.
{"material": "Os(0001) on KCl(001) (rock salt structure)", "family": "metal films on oxides and halides", "design": {"metal": "Os(0001)", "substrate": "KCl(001)"}, "interface": "Os(0001) on KCl(001) (rock salt structure)", "metal_structure": "hcp", "model": "A clean film on a clean face, at 0 K. It is strained to a common cell with at least six of its atoms to a layer, and never to a smaller one or a multiple of that, even where the two lattices match, so it usually meets the face at many different sites. The work of adhesion is the work to part them, or twice the metal's surface energy if that is less. The contact angle follows from it by the Young–Dupré equation.", "method": "r²SCAN+rVV10 with PAW at 450 eV, in the DFT code. The learned potential PET-MAD searched for the face's reconstruction and the film's placing, and DFT relaxed the lowest that it found, with the ceramic's lower half held and the film's outer layers rigid. There is no dipole correction. Each material's crystal and surface energy, and an insulator's band edges, were calculated once beforehand, and aren't among this design's timed runs.", "check_against_measurements": {"summary": "The work of adhesion was compared with published wetting, mostly read at second hand (Harding 1970, Ogino 1973, Li 1992, Gladkikh 2015, and others). Nearly all is of liquid drops, whose works were divided by 0.78, the median ratio of the liquids' measured tensions to the calculated surface energies. On 46 pairs, changes were 0.73 J/m² off, against 0.84 for predicting none, but changes of substrate alone were no better than predicting none, and Fe, Co and Ni on silica came out about 1 J/m² too low. So the least change is supported only for a change of metal. A single contact angle, fitted to all pairs, does better, at 0.60. Pairs that reacted in the laboratory were left out, though some are allowed here, such as Ti on MgO. The angle was not scored, and the height and the barrier are unchecked. Three pairs that were found later, on Y₂O₃ and BaTiO₃, were missed by 0.4 to 0.6 J/m², and leave those figures nearly as they are. Only 16 of the listed crystals were compared, so the rest are unchecked, as are films of Sb, Bi and compounds.", "properties": {"work of adhesion": {"bar": "missed, with an error in a change of 0.73 J/m² where at most 0.45 was allowed, and 73% of signs right where 80% were needed", "least_change_taken_as_resolved": "0.8 J/m²"}}, "failed": {"a work of adhesion's change between two substrates": "an error in a change of 0.68 J/m², against a bar of 0.45 and 0.60 for predicting no change"}}, "work_of_adhesion_J_per_m2": 0.43, "work_to_part_J_per_m2": 0.43, "work_to_part_before_sides_relax_J_per_m2": 0.5, "work_to_part_by_PET_MAD_J_per_m2": 0.16, "given_back_as_sides_relax_J_per_m2": {"film": 0.01, "ceramic": 0.06}, "contact_angle_degrees": 152, "metal_surface_energy_J_per_m2": 3.64, "ceramic_surface_energy_mean_of_both_faces_J_per_m2": 0.21, "first_layer_above_highest_ceramic_atom_angstrom": 2.59, "first_layer_to_nearest_ceramic_atom": {"Os–K": {"least_angstrom": 3.48, "mean_angstrom": 3.89, "film_atoms": 15, "film_atoms_near_the_least": 9, "near_means_within_angstrom": 0.35}, "Os–Cl": {"least_angstrom": 2.52, "mean_angstrom": 3.73, "film_atoms": 15, "film_atoms_near_the_least": 1, "near_means_within_angstrom": 0.35}}, "in_the_top_angstrom_of_a_cell_of_the_bare_face": "1 Cl and 1 K", "area_angstrom2": 97.2, "film_principal_strains": [0.0213, -0.0173], "angle_as_laid_between_film_shortest_in_plane_bond_and_face_shortest_repeat_degrees": 12.5, "k_mesh": [3, 3, 1], "electron_barrier_with_HSE06_edges_eV": 3.52, "ceramic_HSE06_gap_on_its_mesh_eV": 6.6, "barrier_range_over_the_middle_atoms_eV": 0.55, "barrier_definition": "The bulk's HSE06 conduction edge, lined up on the electrostatic potential at the slab's middle atoms, less the slab's r²SCAN+rVV10 Fermi level. The range is the span of those atoms' line-ups. That span is between single sites of a thin, relaxed slab, and isn't the mean's error. In 173 test designs the innermost atoms alone moved the mean by at most about 0.25 eV.", "bulk_HSE06_and_r2SCAN_edges_seconds_on_16_CPUs": 6, "structure_relaxed_by_PET_MAD": {"cell_angstrom": [[4.409, 8.818, 0.0], [-8.818, 4.409, 0.0], [0.0, 0.0, 27.163]], "elements": ["K", "K", "K", "K", "K", "Cl", "Cl", "Cl", "Cl", "Cl", "K", "K", "K", "K", "K", "Cl", "Cl", "Cl", "Cl", "Cl", "K", "K", "K", "K", "K", "Cl", "Cl", "Cl", "Cl", "Cl", "Os", "Os", "Os", "Os", "Os", "Os", "Os", "Os", "Os", "Os", "Os", "Os", "Os", "Os", "Os", "Os", "Os", "Os", "Os", "Os", "Os", "Os", "Os", "Os", "Os", "Os", "Os", "Os", "Os", "Os", "Os", "Os", "Os", "Os", "Os", "Os", "Os", "Os", "Os", "Os", "Os", "Os", "Os", "Os", "Os", "Os", "Os", "Os", "Os", "Os", "Os", "Os", "Os", "Os", "Os", "Os", "Os", "Os", "Os", "Os"], "positions_angstrom": [[-2.203, 6.613, 5.518], [-2.203, 11.022, 5.518], [-6.612, 6.613, 5.518], [2.206, 6.613, 5.518], [-2.203, 2.204, 5.518], [-4.409, 4.409, 5.5], [-4.409, 8.818, 5.5], [-8.818, 4.409, 5.5], [0.0, 4.409, 5.5], [0.0, 8.818, 5.5], [-4.409, 4.409, 8.635], [-4.409, 8.818, 8.635], [0.0, 0.0, 8.635], [0.0, 4.409, 8.635], [0.0, 8.818, 8.635], [-2.204, 6.613, 8.635], [-2.204, 11.022, 8.635], [-6.613, 6.613, 8.635], [2.204, 6.613, 8.635], [-2.204, 2.204, 8.635], [-2.13, 6.555, 11.838], [-2.155, 11.102, 11.843], [-6.674, 6.534, 11.842], [2.117, 6.684, 11.84], [-2.198, 2.214, 11.796], [-4.399, 4.46, 11.714], [-4.44, 8.807, 12.553], [-0.021, -0.042, 11.723], [0.052, 4.393, 11.719], [-0.056, 8.863, 11.704], [-1.835, 8.176, 15.23], [-2.73, 10.84, 15.236], [-5.394, 11.43, 15.23], [-8.033, 11.99, 15.226], [-0.977, 12.882, 15.22], [-3.617, 13.467, 15.212], [-6.271, 14.052, 15.227], [-0.096, 10.235, 15.223], [0.788, 14.912, 15.226], [-1.872, 15.506, 15.237], [-4.508, 16.101, 15.224], [1.67, 12.302, 15.228], [-0.092, 17.583, 15.149], [-2.758, 18.179, 15.225], [-5.391, 18.759, 15.224], [-0.373, 8.674, 17.326], [-1.252, 11.321, 17.316], [-3.899, 11.91, 17.324], [-6.544, 12.494, 17.323], [0.509, 13.377, 17.325], [-2.138, 13.96, 17.314], [-4.78, 14.552, 17.316], [-7.426, 15.138, 17.317], [2.273, 15.432, 17.314], [-0.368, 16.033, 17.304], [-3.018, 16.61, 17.322], [-5.663, 17.196, 17.322], [-3.027, 9.255, 17.303], [-5.657, 9.84, 17.295], [-3.897, 19.254, 17.32], [-1.848, 8.18, 19.508], [-2.73, 10.825, 19.508], [-5.376, 11.413, 19.508], [-8.021, 12.001, 19.508], [-0.967, 12.882, 19.508], [-3.612, 13.47, 19.508], [-6.257, 14.058, 19.508], [-0.085, 10.237, 19.508], [0.797, 14.94, 19.508], [-1.848, 15.528, 19.508], [-4.494, 16.116, 19.508], [1.679, 12.294, 19.508], [-0.085, 17.585, 19.508], [-2.73, 18.173, 19.508], [-5.376, 18.761, 19.508], [-0.379, 8.669, 21.663], [-1.261, 11.315, 21.663], [-3.906, 11.903, 21.663], [-6.551, 12.49, 21.663], [0.503, 13.372, 21.663], [-2.142, 13.96, 21.663], [-4.788, 14.548, 21.663], [-7.433, 15.136, 21.663], [2.267, 15.43, 21.663], [-0.379, 16.018, 21.663], [-3.024, 16.606, 21.663], [-5.67, 17.193, 21.663], [-3.024, 9.257, 21.663], [-5.67, 9.845, 21.663], [-3.906, 19.251, 21.663]]}, "structure_relaxed_by_DFT": {"cell_angstrom": [[4.409, 8.818, 0.0], [-8.818, 4.409, 0.0], [0.0, 0.0, 27.163]], "elements": ["K", "K", "K", "K", "K", "Cl", "Cl", "Cl", "Cl", "Cl", "K", "K", "K", "K", "K", "Cl", "Cl", "Cl", "Cl", "Cl", "K", "K", "K", "K", "K", "Cl", "Cl", "Cl", "Cl", "Cl", "Os", "Os", "Os", "Os", "Os", "Os", "Os", "Os", "Os", "Os", "Os", "Os", "Os", "Os", "Os", "Os", "Os", "Os", "Os", "Os", "Os", "Os", "Os", "Os", "Os", "Os", "Os", "Os", "Os", "Os", "Os", "Os", "Os", "Os", "Os", "Os", "Os", "Os", "Os", "Os", "Os", "Os", "Os", "Os", "Os", "Os", "Os", "Os", "Os", "Os", "Os", "Os", "Os", "Os", "Os", "Os", "Os", "Os", "Os", "Os"], "positions_angstrom": [[-2.203, 6.613, 5.518], [-2.203, 11.022, 5.518], [-6.612, 6.613, 5.518], [2.206, 6.613, 5.518], [-2.203, 2.204, 5.518], [-4.409, 4.409, 5.5], [-4.409, 8.818, 5.5], [-8.818, 4.409, 5.5], [0.0, 4.409, 5.5], [0.0, 8.818, 5.5], [-4.409, 4.409, 8.635], [-4.409, 8.818, 8.635], [0.0, 0.0, 8.635], [0.0, 4.409, 8.635], [0.0, 8.818, 8.635], [-2.204, 6.613, 8.635], [-2.204, 11.022, 8.635], [-6.613, 6.613, 8.635], [2.204, 6.613, 8.635], [-2.204, 2.204, 8.635], [-2.14, 6.548, 11.781], [-2.158, 11.089, 11.789], [-6.68, 6.541, 11.787], [2.122, 6.68, 11.783], [-2.211, 2.207, 11.757], [-4.409, 4.456, 11.717], [-4.454, 8.797, 12.64], [-0.013, -0.049, 11.737], [0.053, 4.384, 11.704], [-0.066, 8.849, 11.702], [-1.829, 8.161, 15.241], [-2.724, 10.844, 15.246], [-5.392, 11.432, 15.241], [-8.022, 11.992, 15.231], [-0.971, 12.882, 15.219], [-3.62, 13.464, 15.213], [-6.266, 14.056, 15.235], [-0.092, 10.234, 15.226], [0.797, 14.913, 15.238], [-1.863, 15.497, 15.245], [-4.494, 16.115, 15.224], [1.679, 12.288, 15.236], [-0.086, 17.583, 15.162], [-2.76, 18.186, 15.236], [-5.389, 18.765, 15.229], [-0.376, 8.671, 17.314], [-1.256, 11.312, 17.304], [-3.899, 11.902, 17.326], [-6.542, 12.49, 17.315], [0.51, 13.375, 17.315], [-2.137, 13.962, 17.299], [-4.783, 14.554, 17.306], [-7.428, 15.134, 17.313], [2.272, 15.428, 17.313], [-0.372, 16.022, 17.308], [-3.015, 16.605, 17.32], [-5.664, 17.19, 17.316], [-3.023, 9.257, 17.306], [-5.661, 9.843, 17.295], [-3.898, 19.249, 17.309], [-1.858, 8.176, 19.452], [-2.74, 10.821, 19.452], [-5.385, 11.409, 19.452], [-8.03, 11.997, 19.452], [-0.976, 12.878, 19.452], [-3.621, 13.466, 19.452], [-6.267, 14.054, 19.452], [-0.094, 10.233, 19.452], [0.788, 14.936, 19.452], [-1.858, 15.524, 19.452], [-4.503, 16.112, 19.452], [1.67, 12.29, 19.452], [-0.094, 17.581, 19.452], [-2.74, 18.169, 19.452], [-5.385, 18.757, 19.452], [-0.388, 8.665, 21.607], [-1.27, 11.311, 21.607], [-3.915, 11.899, 21.607], [-6.56, 12.486, 21.607], [0.494, 13.368, 21.607], [-2.152, 13.956, 21.607], [-4.797, 14.544, 21.607], [-7.442, 15.132, 21.607], [2.257, 15.426, 21.607], [-0.388, 16.014, 21.607], [-3.033, 16.602, 21.607], [-5.679, 17.189, 21.607], [-3.033, 9.253, 21.607], [-5.679, 9.841, 21.607], [-3.915, 19.247, 21.607]]}, "notes_on_the_results": {"warnings": ["The ceramic's top, from which the height is taken, is at its highest Cl, and 0.89 Å above the bare face's. Of the atoms in its outer 1 Å, 1 of 5 Cl has risen by 0.90 Å. The rest have kept their heights within 0.1 Å."]}, "run_times": ["search of a film's placings with PET-MAD (90 atoms): 63 s on 16 vCPUs (AMD EPYC).", "r²SCAN+rVV10 relaxation of a slab, 5 runs (30 to 90 atoms): 28 to 178 s each on 16 vCPUs (AMD EPYC).", "r²SCAN+rVV10 levels of a slab (90 atoms): 94 s on 16 vCPUs (AMD EPYC)."]}